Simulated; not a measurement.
{"formula": "Fe5Al8", "space_group": "I-43m", "property": "dilute substitutional solute", "of": {"solute": "Sn"}, "method": {"name": "r²SCAN supercell, relaxed in a fixed cell and corrected for its strain", "program": "dft", "known_error": "In pure non-magnetic metals, plain r²SCAN missed 22 measured heats of solution by 0.13 eV on average and up to 0.5, 32 changes of volume by 0.6 Å³ and up to 3.8, with transition metals' the worst, and 18 bindings with a vacancy by 0.07 eV and up to 0.2, and all three heats at saturation were 0.3 to 0.7 eV too high; no compound was checked; no magnet was checked in this functional."}, "notes": ["One atom of Sn took the place of one of Al or Fe in an antiferromagnetic supercell of 104 atoms that repeats every 12.5 Å, and the atoms were relaxed in the fixed cell. Each of four unlike sites was calculated.", "An element's sites are numbered in the order in which the structure lists them.", "The remaining notes are on the crystal's structure and ground state.", "r²SCAN puts the magnetic metals Cr, Fe and Co too low in energy beside many of their compounds, so one that has been made can seem unstable, most of all where that element is among its competing phases.", "r²SCAN can give a metal moments that are too large, or that the real one lacks, and can choose the wrong order."], "values": {"replaces": "Al", "site": ["Al", "24g", 0.1893, 0.1893, 0.4621], "heat_of_solution_from_its_element_eV": 1.28, "chemical_potential_of_the_replaced_atom_for_that_heat_from_its_element_eV": -0.25, "heat_of_solution_at_saturation_eV": 1.28, "change_of_volume_Å3_per_solute_atom": 7.9}, "structure": {"cell": {"a": 8.81}, "sites": [["Fe", "8c", 0.1688, 0.1688, 0.1688], ["Fe", "12e", 0.3593, 0, 0], ["Al", "8c", 0.3944, 0.3944, 0.3944], ["Al", "24g", 0.1893, 0.1893, 0.4621]], "relaxed_in": "r²SCAN", "starting_structure": "a calculated one from the Materials Project"}, "ground_state": {"method": "r²SCAN", "program": "dft", "energy_above_hull_meV_per_atom": 44, "magnetic_order": "antiferromagnetic"}, "notes_on_the_results": {"notes": ["Its heat of solution on Al2 is 1.28 eV, counted from grey Sn (space group Fd-3m). By these energies the host lies above a mixture of other phases, and so can't grow in equilibrium. The conditions that those would set stand in for its growth, with a chemical potential, counted from the element at 0 K, of −0.25 eV for Al. The heat would be 1.58 eV on Al1, 2.17 eV on Fe2 and 3.51 eV on Fe1. None of the compounds of Sn that were calculated would form first in that growth, so the heat at saturation is the same. The higher the heat at saturation, the less dissolves. The host lies 44 meV per atom above its competing phases of other formulas, and is taken as level with them for the chemical potentials, which is a convention: setting them by the host and some of those phases could move a heat by many times that much. r²SCAN puts grey tin about 0.1 eV too low beside the metal, which raises a heat that is counted from it.", "With the Sn on Al2, relaxing moves the nearest atoms: 6 Fe by 0.05 Å outwards on average; 5 Al by 0.12 Å outwards on average. The Sn ends 0.05 Å off the site, and as nearest neighbours has 6 Fe at 2.59 to 2.85 Å and 5 Al at 2.73 to 2.77 Å. By the cell's stress and the host's bulk modulus, each atom of Sn would swell the crystal by 7.9 Å³, or 60% of a mean atom's volume. For the fixed cell's strain, 0.01 eV has been taken off its energy there. For a large misfit, larger cells changed the heats by up to 0.2 eV in our three tests, and may change them by more. The Sn has next to no moment.", "On Al1 the Sn would change the volume by +7.8 Å³, and has 7 Fe at 2.68 to 3.09 Å and 6 Al at 2.70 to 2.83 Å. On Fe2 it would change the volume by +13.0 Å³, and has 3 Fe at 2.53 to 2.70 Å and 10 Al at 2.69 to 2.97 Å. On Fe1 it would change the volume by +15.0 Å³, and has 10 Al at 2.67 to 3.20 Å and 3 Fe at 2.75 Å.", "No site between the atoms was calculated. Each cell was relaxed again after the Sn had been pushed 0.3 Å off its place, so that no symmetry could hold it. That gained no more than 0.02 eV. A lower form may still have been missed. Zero-point motion and the entropy of vibrations are left out."]}, "run_times": {"this_property": ["Choice of a supercell: 2 s on 16 vCPUs (AMD EPYC).", "r²SCAN single point (52 atoms, 250 k-points, spin-polarised): 65 s on 16 vCPUs (AMD EPYC).", "r²SCAN single point, 6 runs (spin-polarised): from 41 s (52 atoms, 250 k-points) to 8.0 min (104 atoms, 5×5×5 k-mesh) on 16 vCPUs (AMD EPYC), summing to 23 min.", "r²SCAN relaxation in a fixed cell, 12 runs (104 atoms, 16 k-points, spin-polarised): from 87 s (4 steps) to 4.2 min (5 steps) on 16 vCPUs (AMD EPYC), summing to 29 min.", "Together these used 14 vCPU-hours.", "Its runs, timed or not, include those on the perfect crystal, but not any shared ones behind its elements' energies and its competing phases."]}}